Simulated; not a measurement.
{"formula": "Zr4N", "space_group": "Pm-3m", "property": "orbital make-up of the electronic states", "method": {"name": "r²SCAN, with Löwdin's projections of the states", "program": "our DFT code", "known_error": "In our tests on 61 crystals, our DFT code and VASP agreed within 0.05 eV on a centre and 1 point on a share nine times in ten, but another choice of orbitals often changes a share by 10 to 60% of itself, and typically moves a centre by 0.1 eV, or by 0.3 for an early metal's d and 0.7 for a metal's p."}, "notes": ["Our DFT code projects the states on free atoms' orbitals, made orthogonal by Löwdin's method, and our own script averages over energy, so counts and shares are approximate.", "A shell's centre is the mean energy of the middle 80% of its filled states, over all its element's atoms, and its marks are the means around their 10% and 90% points. Its count includes its share of the bonds, so a formally empty shell has one too.", "What a shell has below the lowest energy that is counted, as in the 2s bands of N, O and F, is left out, so its count can be short.", "Energies are from the Fermi level, and states are counted down to −12 eV. A shell may have gaps between its marks, so its centre is a mean and needn't be a level. Weight in a distant band can pull a mark far out, and the centre too.", "Densities of states are of both spins, and are converged to about 5%, except beside narrow peaks and in dips. Those at the Fermi level are averaged over about 0.1 eV, so beside a steep edge they take in its tail.", "The rest of the states lies in shells that aren't named, such as most elements' outer s, or in no orbital, as between the atoms. Most metals' empty p shells aren't projected on, so their neighbours' counts and shares take in part of that weight."], "caution": "The crystal's structure or ground state is in some doubt; see the notes after the results.", "structure": {"cell": {"a": 4.562}, "sites": [["Zr", "1a", 0, 0, 0], ["Zr", "3c", 0, 0.5, 0.5], ["N", "1b", 0.5, 0.5, 0.5]], "relaxed_in": "r²SCAN", "starting_structure": "a calculated one from the Alexandria database"}, "values": {"filled_shells": {"Zr 4d": {"electrons_per_atom": 2.9, "centre_eV": -1.49, "lower_mark_eV": -4.1, "upper_mark_eV": -0.3}, "N 2p": {"electrons_per_atom": 4.1, "centre_eV": -4.42, "lower_mark_eV": -5.6, "upper_mark_eV": -2.7}}, "states_at_the_fermi_level_per_eV_per_atom": 0.82, "mean_states_per_eV_per_atom_in_ranges_from_the_fermi_level": {"−1.5 to 0 eV": 1.04, "−0.3 to 0 eV": 0.9, "0 to 0.3 eV": 0.73, "0 to 1.5 eV": 0.77}, "shares_at_the_fermi_level_percent": {"Zr 4d": 83, "N 2p": 1, "the rest": 16}, "states_at_the_fermi_level_per_eV_per_atom_of_its_element": {"Zr 4d": 0.84, "N 2p": 0.044}}, "ground_state": {"method": "r²SCAN", "program": "our DFT code", "energy_above_hull_meV_per_atom": 43, "magnetic_order": "none"}, "notes_on_the_results": {"notes": ["Within 1.5 eV of the Fermi level the density of states, per eV and atom and averaged over about 0.1 eV, is highest (1.29) at −1.30 eV. It stays above half of that from −1.83 to +0.23 eV, which reaches beyond those 1.5 eV. Within 1.5 eV of the Fermi level it is lowest (0.48) at +0.60 eV.", "The remaining notes are on the crystal's structure and ground state.", "The crystal lies 43 meV per atom above another structure of this formula, one from Alexandria in space group Cmce."]}, "run_times": {"this_property": ["Our DFT code, r²SCAN single point with density of states (5 atoms, 8×8×8 k-mesh, 15×15×15 k-mesh for the density of states): 13 s on 4 vCPUs (AMD EPYC)."]}}